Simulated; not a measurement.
{"formula": "La8Ir3Te4Se", "space_group": "R-3m", "property": "magnetic ground state among collinear orders", "method": {"name": "r²SCAN+rVV10", "program": "dft", "known_error": "On metals with no moment on V to Ni or in an f shell in our tests, it told rightly whether a magnet has a net moment or is an antiferromagnet in 4 of 7, gave moments to 7 of 18 that have no magnetic order, and made weak magnets' moments several times too large. Its competing phases and elements may have used any of our builds. Put on one zero, their energies agreed within 0.13 meV per atom in nine of ten, but about one magnetic run in fifty ended in another state."}, "notes": ["The values with spin–orbit coupling rest on a further run, with no atom moved and the spins started along c. All the others leave it out.", "This is the lowest state found from seven collinear starts."], "caution": "Some of these results are doubtful; see the notes after them.", "structure": {"cell": {"a": 8.651, "c": 22.647}, "sites": [["La", "6c", 0, 0, 0.2368], ["La", "18h", 0.159, 0.841, 0.0958], ["Ir", "9d", 0.5, 0, 0.5], ["Te", "3a", 0, 0, 0], ["Te", "9e", 0.5, 0, 0], ["Se", "3b", 0, 0, 0.5]], "relaxed_in": "r²SCAN+rVV10", "starting_structure": "a calculated one from the Alexandria database"}, "values": {"magnetic_order": "ferromagnetic", "kind_of_order_is_decided_in_this_method": false, "net_moment_μB_per_formula_unit": 0.71, "magnetisation_T": 0.017, "spin_polarisation_at_fermi_level_percent": -6, "with_spin_orbit": {"net_spin_moment_μB_per_formula_unit": 0.89}, "without_it_on_the_same_k_points": {"net_spin_moment_μB_per_formula_unit": 1.16}}, "ground_state": {"method": "r²SCAN+rVV10", "program": "dft", "energy_above_hull_meV_per_atom": 17}, "notes_on_the_results": {"notes": ["Its moments are too faint for the states to be ranked, so the kind of order isn't decided.", "The polarisation is averaged over about 0.1 eV, and is negative since it favours the minority spin.", "The pairs that Te or Se bridges at over 140° are La–Se–La at 6.13 Å (180°); and La–Te–La at 6.44 to 6.71 Å (180°). The moment lies between the atoms. DFT often gives a metal weak moments that the real one lacks, so this one's may not be real.", "Its states at the Fermi level have no value with spin–orbit coupling, since the ground state and the further runs with it and without it don't all have the same net moment, which may or may not be the coupling's doing."]}}